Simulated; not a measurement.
{"material": "amorphous SiO₂/largely crystalline HfO₂ with an oxide layer of Ra", "family": "dipole layers between amorphous silica and largely crystalline hafnia", "design": {"dopant": "Ra", "codopant": null, "share": 50}, "added_cations_1e14_per_cm2": {"Ra": 7.26}, "method": "Learned potentials made this structure. NEP89 quenched the two films, and PET-MAD relaxed them, and then, with every mass set to 25 u, melted the middle of the stack at 5000 K, held it at 3200 K for 4.5 ps, cooled it to 1400 K in 9 ps and then to 100 K, and relaxed it. r²SCAN at 500 eV (PAW, Γ point, dipole correction) then relaxed it for up to 12 steps, towards 0.12 eV/Å. Atoms tagged 0 stayed where the potentials put them, and those tagged 2 moved as one body. The undoped stacks' and crystalline oxides' values were calculated beforehand in the DFT code, with the same PAW files. A threshold shift is the vacuum step of a blank, which is the same stack with a layer of HfO₂, less this stack's.", "check_against_measurements": "This method missed its check: for six elements, differences between mean shifts were 0.32 V off, where 0.25 was allowed and predicting no change gives 0.44. That supports a large change's direction, and not its size. The other quantities are unchecked. No measured shift was compared for Ra.", "limits": "There is no silicon channel, gate metal or fixed charge, and the layer was put at the interface by hand. The potentials have no explicit long-range electrostatics. PET-MAD's energies favour large dipoles more than r²SCAN's do, so it probably exaggerates differences between layers. The slab's free faces can set its gap. The melt's height is fixed by an assumed volume for each oxide, which the added thickness mostly repeats.", "note": "This is one small glass. Its step scatters from glass to glass by 0.6 to 1.2 V, depending on the layer, so only the mean of many is a prediction. A state's shares are as the DFT code divides it among the atoms, and another division would give other shares.", "zero_of_the_shifts": "The blank only adds HfO₂ to HfO₂, which should shift nothing, yet its vacuum step lies 0.26 ± 0.05 V from that of the stack with no layer, for an unknown cause. So the zero of these shifts is unsure by about that much, and those from the blank were mostly more negative than the measured ones.", "threshold_shift_of_all_cells_V": {"mean": -1.057, "standard_error": 0.083, "cells": 127, "mean_from_the_stack_with_no_layer": -0.793}, "r2SCAN": {"vacuum_step_hafnia_less_silica_eV": -0.187, "slab_gap_eV": 3.203, "highest_filled_state_shares": {"O": 0.85, "Si": 0.0, "Hf": 0.0, "Ra": 0.15}, "lowest_empty_state_shares": {"O": 0.58, "Si": 0.06, "Hf": 0.15, "Ra": 0.21}, "threshold_shift_V": -1.397, "largest_force_left_eV_per_angstrom": 0.367, "dopants": {"Ra": {"effective_coordination_number": 4.88, "oxygen_bond_angstrom": 2.729, "share_of_its_oxygens_on_Si": 0.6, "share_of_its_oxygens_on_Hf": 0.57}}, "Si_O_Si_bridges": 42, "oxygens_on_one_Si": 12, "O_O_bonds": 0}, "structure_from_the_learned_potentials": {"cell_angstrom": [10.5, 10.5, 30.0], "elements": "O O Si O O O O Si O O O Si O O O Si O Si Si O O O O O O O Si O Si Si O O O Si O O Si O Si O Si O O O O Si O O Si O Si O O O O Si O O Si O O Si Si O O Si Si O Si Si O O O Hf O Hf O Hf Hf Hf Hf Hf O O O O O Hf O O O O O O O Hf O Hf O Hf O Hf O O Hf O Hf O Hf O O O Hf O O O O Hf O O O O O Hf O Hf Hf O O O Hf O Hf O O O O Hf O Hf O O O O O O O Ra O O Ra Ra O Ra Ra Ra Ra O O Ra", "tags": "0111011001111001111101001101100101010000011001100000110001111011000011011112221212222212111212112221222111221211112221221212112112111111222221211111111111111111", "positions_angstrom": [[8.967, 6.445, 8.199], [3.706, 7.948, 17.695], [1.6, 3.218, 11.943], [5.01, 6.907, 9.669], [9.405, 0.626, 8.085], [0.491, 4.314, 12.433], [9.376, 4.994, 10.4], [9.169, 3.607, 6.33], [5.308, 5.463, 5.371], [7.597, 2.695, 11.061], [5.143, 9.976, 16.031], [7.498, 4.373, 13.993], [5.903, 7.224, 12.24], [7.286, 8.563, 7.963], [1.901, 3.538, 7.612], [1.118, 0.558, 13.413], [10.22, 0.059, 14.031], [2.028, 4.33, 9.009], [9.732, 10.422, 9.49], [2.821, 9.514, 9.761], [4.008, 9.13, 7.452], [3.591, 4.783, 9.228], [6.119, 5.39, 7.804], [0.86, 5.498, 8.872], [3.274, 1.043, 11.168], [7.756, 0.857, 13.034], [3.455, 10.267, 8.447], [8.585, 0.271, 10.593], [2.053, 10.439, 10.86], [6.698, 5.622, 6.252], [3.082, 10.198, 5.29], [0.669, 0.33, 10.102], [2.336, 0.606, 7.623], [6.753, 9.712, 16.252], [7.866, 4.524, 5.905], [0.908, 1.799, 12.361], [9.377, 0.523, 6.458], [7.292, 7.122, 5.896], [1.704, 3.716, 6.009], [3.676, 7.601, 5.156], [1.979, 0.696, 6.028], [1.702, 9.862, 12.348], [8.547, 5.061, 12.928], [3.804, 6.419, 7.336], [4.608, 0.813, 8.97], [6.36, 3.713, 11.348], [5.995, 0.579, 11.177], [8.884, 2.026, 6.006], [8.414, 7.812, 8.873], [9.402, 3.874, 7.915], [4.685, 5.792, 8.527], [0.396, 0.261, 5.881], [1.696, 3.392, 10.303], [2.931, 3.551, 12.745], [2.661, 4.949, 5.446], [9.754, 5.168, 8.82], [0.123, 4.007, 5.648], [10.383, 6.809, 12.226], [7.542, 1.129, 11.492], [6.488, 5.106, 10.618], [7.592, 7.452, 10.242], [7.172, 8.71, 6.329], [9.826, 5.345, 11.94], [5.043, 2.91, 10.782], [8.358, 9.813, 5.96], [4.127, 9.036, 5.835], [3.829, 6.07, 5.753], [2.122, 2.226, 5.452], [6.196, 6.721, 10.784], [4.737, 1.35, 10.474], [5.762, 9.239, 5.663], [9.63, 8.803, 9.294], [8.074, 3.024, 14.68], [4.907, 1.145, 17.357], [0.085, 8.333, 17.522], [3.792, 9.477, 23.309], [0.291, 5.596, 24.789], [2.039, 1.641, 24.412], [8.673, 1.084, 15.018], [7.288, 4.233, 23.319], [5.435, 5.683, 20.66], [2.041, 6.893, 24.417], [9.03, 5.643, 22.838], [7.292, 8.041, 24.844], [9.028, 0.393, 22.826], [0.29, 8.039, 24.84], [3.857, 9.75, 21.19], [0.29, 4.23, 23.314], [8.715, 7.538, 19.856], [2.242, 4.362, 18.96], [7.508, 1.762, 20.632], [5.543, 8.363, 23.028], [6.217, 3.923, 12.974], [2.039, 5.642, 22.834], [9.01, 10.068, 19.201], [0.071, 8.602, 19.444], [7.288, 2.788, 24.842], [7.29, 9.479, 23.309], [9.037, 3.117, 23.026], [9.198, 5.638, 20.527], [9.039, 8.363, 23.025], [0.289, 9.478, 23.311], [7.285, 0.346, 24.784], [3.523, 6.811, 20.544], [7.284, 8.842, 19.356], [7.152, 9.757, 21.166], [9.036, 1.642, 24.412], [5.538, 3.116, 23.028], [2.046, 0.498, 20.731], [5.542, 5.645, 22.836], [3.811, 4.356, 21.178], [7.098, 8.528, 17.312], [1.975, 5.444, 20.656], [3.71, 1.733, 20.8], [3.792, 0.343, 24.782], [2.042, 3.114, 23.023], [0.29, 2.786, 24.835], [9.213, 0.759, 20.817], [5.537, 0.394, 22.824], [3.791, 8.038, 24.84], [0.24, 4.463, 21.201], [2.04, 8.363, 23.025], [0.616, 6.837, 20.21], [5.542, 6.892, 24.422], [9.881, 1.759, 16.349], [3.812, 3.191, 19.386], [5.538, 1.639, 24.412], [7.802, 9.548, 15.04], [5.875, 7.45, 19.793], [0.282, 0.346, 24.782], [5.655, 0.78, 20.73], [5.564, 2.081, 19.004], [3.966, 8.465, 19.529], [0.265, 9.726, 21.227], [5.467, 10.028, 19.066], [0.428, 1.627, 20.296], [7.287, 5.596, 24.8], [9.039, 6.894, 24.421], [3.787, 2.786, 24.842], [3.79, 4.23, 23.316], [2.037, 0.391, 22.829], [2.022, 9.502, 19.306], [3.79, 5.596, 24.791], [7.315, 4.91, 21.003], [2.201, 0.916, 14.538], [7.09, 5.45, 15.094], [3.098, 1.611, 18.078], [4.751, 5.889, 16.463], [4.814, 2.66, 16.183], [7.15, 0.782, 16.674], [2.722, 6.267, 12.817], [4.64, 1.723, 13.837], [5.161, 4.685, 18.962], [1.542, 3.328, 16.273], [7.993, 2.929, 18.166], [8.39, 8.48, 12.72], [2.058, 9.374, 16.419], [2.504, 5.677, 15.228], [9.231, 5.072, 18.651], [9.147, 6.576, 16.509]]}, "structure_after_r2SCAN": {"cell_angstrom": [10.5, 10.5, 30.0], "elements": "O O Si O O O O Si O O O Si O O O Si O Si Si O O O O O O O Si O Si Si O O O Si O O Si O Si O Si O O O O Si O O Si O Si O O O O Si O O Si O O Si Si O O Si Si O Si Si O O O Hf O Hf O Hf Hf Hf Hf Hf O O O O O Hf O O O O O O O Hf O Hf O Hf O Hf O O Hf O Hf O Hf O O O Hf O O O O Hf O O O O O Hf O Hf Hf O O O Hf O Hf O O O O Hf O Hf O O O O O O O Ra O O Ra Ra O Ra Ra Ra Ra O O Ra", "tags": "0111011001111001111101001101100101010000011001100000110001111011000011011112221212222212111212112221222111221211112221221212112112111111222221211111111111111111", "positions_angstrom": [[8.967, 6.445, 8.199], [4.137, 7.716, 17.643], [1.645, 3.271, 11.95], [5.008, 6.924, 9.637], [9.405, 0.626, 8.085], [0.529, 4.374, 12.371], [9.348, 4.947, 10.373], [9.169, 3.607, 6.33], [5.308, 5.463, 5.371], [7.598, 2.683, 11.028], [5.215, 9.876, 16.01], [7.557, 4.362, 13.963], [5.824, 7.242, 12.189], [7.286, 8.563, 7.963], [1.901, 3.538, 7.612], [1.144, 0.575, 13.421], [10.199, 0.097, 13.927], [2.026, 4.322, 9.017], [9.721, 10.422, 9.498], [2.799, 9.535, 9.756], [4.008, 9.13, 7.452], [3.589, 4.784, 9.21], [6.119, 5.39, 7.804], [0.86, 5.498, 8.872], [3.28, 1.059, 11.168], [7.681, 0.838, 13.019], [3.455, 10.267, 8.447], [8.563, 0.252, 10.588], [2.046, 10.475, 10.866], [6.698, 5.622, 6.252], [3.082, 10.198, 5.29], [0.654, 0.347, 10.101], [2.336, 0.606, 7.623], [6.84, 9.683, 16.218], [7.866, 4.524, 5.905], [1.0, 1.831, 12.371], [9.377, 0.523, 6.458], [7.292, 7.122, 5.896], [1.704, 3.716, 6.009], [3.676, 7.601, 5.156], [1.979, 0.696, 6.028], [1.715, 9.87, 12.339], [8.585, 5.11, 12.921], [3.804, 6.419, 7.336], [4.608, 0.813, 8.97], [6.374, 3.712, 11.329], [5.974, 0.575, 11.162], [8.884, 2.026, 6.006], [8.414, 7.812, 8.873], [9.402, 3.874, 7.915], [4.685, 5.792, 8.527], [0.396, 0.261, 5.881], [1.714, 3.375, 10.29], [2.993, 3.642, 12.693], [2.661, 4.949, 5.446], [9.754, 5.168, 8.82], [0.123, 4.007, 5.648], [10.37, 6.854, 12.03], [7.515, 1.122, 11.482], [6.47, 5.113, 10.595], [7.589, 7.448, 10.228], [7.172, 8.71, 6.329], [9.838, 5.365, 11.891], [5.055, 2.919, 10.753], [8.358, 9.813, 5.96], [4.127, 9.036, 5.835], [3.829, 6.07, 5.753], [2.122, 2.226, 5.452], [6.19, 6.731, 10.758], [4.733, 1.361, 10.472], [5.762, 9.239, 5.663], [9.634, 8.804, 9.272], [8.117, 2.993, 14.608], [4.954, 0.929, 17.427], [0.466, 8.206, 17.393], [4.232, 9.508, 23.193], [0.731, 5.627, 24.673], [2.48, 1.672, 24.296], [8.679, 1.054, 14.972], [7.728, 4.264, 23.203], [5.898, 5.685, 20.572], [2.481, 6.924, 24.301], [9.471, 5.675, 22.721], [7.733, 8.072, 24.728], [9.468, 0.424, 22.71], [0.73, 8.07, 24.724], [4.284, 9.749, 21.07], [0.73, 4.261, 23.198], [9.106, 7.42, 19.558], [2.699, 4.327, 18.898], [7.902, 1.715, 20.433], [5.983, 8.394, 22.912], [6.263, 3.922, 12.953], [2.479, 5.674, 22.718], [9.428, 9.995, 19.088], [0.5, 8.564, 19.277], [7.728, 2.819, 24.725], [7.73, 9.51, 23.193], [9.477, 3.148, 22.909], [9.653, 5.575, 20.348], [9.48, 8.394, 22.909], [0.729, 9.509, 23.194], [7.725, 0.377, 24.667], [3.96, 6.779, 20.506], [7.702, 8.811, 19.262], [7.58, 9.729, 21.068], [9.476, 1.674, 24.295], [5.979, 3.148, 22.912], [2.531, 0.506, 20.465], [5.982, 5.676, 22.719], [4.257, 4.374, 21.099], [7.335, 8.541, 17.262], [2.391, 5.463, 20.57], [4.212, 1.772, 20.884], [4.232, 0.374, 24.666], [2.482, 3.145, 22.906], [0.731, 2.818, 24.718], [9.651, 0.745, 20.652], [5.978, 0.425, 22.708], [4.231, 8.069, 24.723], [0.7, 4.444, 21.11], [2.481, 8.395, 22.909], [1.002, 6.795, 20.11], [5.982, 6.923, 24.306], [9.82, 1.692, 16.377], [4.263, 3.191, 19.424], [5.978, 1.67, 24.296], [7.861, 9.53, 14.989], [6.309, 7.44, 19.775], [0.722, 0.377, 24.666], [6.054, 0.743, 20.635], [5.82, 1.964, 18.886], [4.356, 8.38, 19.413], [0.689, 9.746, 21.087], [5.813, 9.961, 18.974], [0.832, 1.625, 20.102], [7.727, 5.628, 24.683], [9.479, 6.925, 24.305], [4.227, 2.817, 24.725], [4.23, 4.261, 23.2], [2.477, 0.422, 22.713], [2.449, 9.36, 19.199], [4.23, 5.627, 24.675], [7.761, 4.894, 20.91], [2.212, 0.84, 14.575], [7.132, 5.364, 15.127], [3.272, 1.33, 18.558], [4.674, 5.564, 16.327], [4.477, 2.514, 16.414], [7.13, 0.782, 16.619], [2.788, 6.454, 12.474], [4.584, 1.804, 13.857], [5.658, 4.607, 18.904], [1.499, 2.77, 16.978], [7.972, 3.064, 17.956], [8.394, 8.49, 12.681], [2.494, 8.789, 15.943], [2.716, 6.529, 14.901], [9.736, 4.868, 18.555], [9.222, 6.613, 16.549]]}, "run_times": ["melt and quench of 2 cells with the learned potential PET-MAD, 64 runs (160 atoms): 1,939 to 7,159 s each on 4 vCPUs (AMD EPYC, Intel Xeon).", "r²SCAN relaxation, 127 runs (160 atoms): 325 to 2,593 s each on 16 vCPUs (AMD EPYC, Intel Xeon).", "HSE06 single point, 4 runs (160 atoms): 514 to 801 s each on 16 vCPUs (AMD EPYC, Intel Xeon)."]}